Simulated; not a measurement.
{"formula": "NiRh3Pt12", "space_group": "P4/mmm", "property": "magnetic moments under pressure", "method": {"name": "r²SCAN, from cells of slightly less and more volume with the shape and atoms relaxed, at 0 K", "program": "dft", "known_error": "In our tests of r²SCAN on three strongly magnetic metals, the net moment's fall with pressure was within 12% of the measured one in two of them, but three times too small in YFe₂, and in 29 crystals whose d ln m/d ln V was 1 or more, another meta-GGA found no magnetic order in half, and typically differed by a factor of two in the rest."}, "notes": ["The values leave out spin–orbit coupling.", "The remaining notes are on the crystal's structure and ground state.", "The magnetic orders were compared without spin–orbit coupling, which is strong on Rh, and can change which is lowest.", "r²SCAN can give a metal moments that are too large, or that the real one lacks, and can choose the wrong order."], "caution": "Some of these results are doubtful; see the notes after them.", "values": {"log_moment_slope_with_log_volume": 6.64, "hydrostatic_bulk_modulus_GPa": 250}, "structure": {"cell": {"a": 3.894, "c": 15.606}, "sites": [["Ni", "1a", 0, 0, 0], ["Rh", "1b", 0, 0, 0.5], ["Rh", "2g", 0, 0, 0.2487], ["Pt", "1c", 0.5, 0.5, 0], ["Pt", "1d", 0.5, 0.5, 0.5], ["Pt", "2h", 0.5, 0.5, 0.2477], ["Pt", "4i", 0, 0.5, 0.1219], ["Pt", "4i", 0, 0.5, 0.3742]], "relaxed_in": "r²SCAN", "starting_structure": "a calculated one from the Alexandria database"}, "ground_state": {"method": "r²SCAN", "program": "dft", "energy_above_hull_meV_per_atom": 10, "magnetic_order": "ferromagnetic"}, "notes_on_the_results": {"notes": ["With 2% less and more volume (steps of 0.02 in ln V), and the shape and atoms relaxed, in the same magnetic order, the pressure changes by +5.33 and −4.67 GPa, which is a bulk modulus of 250 GPa. Each 1% of volume changes a by 0.34% and c by 0.33%.", "The integral of the spin density's size, which is 0.53 μB per atom, changes by −12.74% when squeezed and by +13.82% when stretched, so d ln m/d ln V is 6.64. The net moment changes by −0.977 and +1.055 μB per formula unit.", "Its elastic constants didn't settle whether the structure is mechanically stable, and these results are for it with its symmetry kept."]}, "run_times": {"this_property": ["r²SCAN relaxation in a fixed cell, 5 runs (16 atoms, 392 k-points, spin-polarised): from 34 s to 52 s (both of those: 3 steps) on 16 vCPUs (AMD EPYC), summing to 3.7 min."]}}